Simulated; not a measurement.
{"formula": "Sr2FeO4", "space_group": "I4/mmm", "property": "vacancy", "of": {"defect": "Fe vacancy", "charge": 0}, "method": {"name": "r²SCAN+U (U = 2.5 eV on Fe) supercell, relaxed in a fixed cell", "program": "dft", "known_error": ""}, "notes": ["It is in a ferromagnetic supercell of 63 atoms that repeats every 10.3 Å.", "No start put an electron or a hole on a chosen atom, so a lower state in which one is trapped may have been missed.", "With a U, the energy of elemental Fe has a shift that is fitted to measured formation enthalpies.", "In the compound the chemical potential of Fe is at most its element's, and wherever it is lower, the vacancy costs less by as much.", "The remaining notes are on the crystal's structure and ground state.", "r²SCAN+U can choose the wrong magnetic order, or give one to a crystal that really has none."], "caution": "Some of these results are doubtful; see the notes after them.", "values": {"formation_energy_with_its_atom_put_in_its_element_eV": 6.57, "the_same_with_no_atom_moved_eV": 8.17, "element_as": "Fe's fitted energy", "change_of_net_moment_muB": -8.0}, "structure": {"cell": {"a": 3.855, "c": 12.431}, "sites": [["Sr", "4e", 0, 0, 0.3571], ["Fe", "2a", 0, 0, 0], ["O", "4c", 0, 0.5, 0], ["O", "4e", 0, 0, 0.1569]], "relaxed_in": "r²SCAN+U (U = 2.5 eV on Fe)", "starting_structure": "a calculated one from the Materials Project"}, "ground_state": {"method": "r²SCAN+U", "program": "dft", "energy_above_hull_meV_per_atom": 0, "magnetic_order": "ferromagnetic", "kind_of_order_is_decided_in_this_method": false}, "notes_on_the_results": {"notes": ["Relaxing moves the nearest atoms: 6 O by 0.16 to 0.29 Å outwards.", "The defect shifts the Fermi level of so small a cell, so the energy can lie 0.5 eV above a lone defect's.", "A learned potential (PET-OMat) gave DFT its first guess. It also pushed the atoms around this vacancy to look for other minima, and the lowest that it reached in that way led DFT to a higher form. Also relaxed: the same site from a pushed guess, 0.42 eV higher (its largest move is O's 1.27 Å and its shortest new contact is O–O at 1.35 Å). That comparison is only on the relaxation's coarser k-points.", "The remaining notes are on the crystal's structure and ground state.", "The magnetic order is undecided, since the lowest states are too close to rank with confidence.", "The Fe ions lie on a symmetry axis and, by a rough count from the net moment, may have their d level partly filled, and no run started from a Jahn–Teller distortion that alternates from ion to ion. So r²SCAN+U could have missed a gap that needs such a distortion, or an order of the orbitals or charges.", "The crystal comes out as a metal with its U, which suits insulators: a U favours moments, and an order of charges or orbitals that would open a gap can be missed."]}, "run_times": {"this_property": ["The learned potential PET-OMat, relaxations of a supercell with a vacancy (62 atoms, 1 defect position): 61 s on 16 vCPUs (AMD EPYC).", "r²SCAN+U relaxation in a fixed cell, 3 runs (3×3×3 k-mesh, spin-polarised): from 39 s (63 atoms, 5 steps) to 2.1 min (62 atoms, 6 steps) on 16 vCPUs (AMD EPYC), summing to 3.5 min.", "r²SCAN+U single point, 3 runs (spin-polarised): from 12 s (7 atoms, 1,728 k-points) to 2.0 min (62 atoms, 192 k-points) on 16 vCPUs (AMD EPYC), summing to 2.6 min.", "r²SCAN+U single point (7 atoms, 243 k-points, spin-polarised): 9 s on 4 vCPUs (AMD EPYC).", "Together these used 1.9 vCPU-hours.", "Its runs, timed or not, include those on the perfect crystal, but not any shared ones behind its element's energy."]}}